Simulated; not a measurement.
{"formula": "As2O3", "space_group": "P2_1/c", "property": "relaxed structure and ground state", "method": {"name": "r²SCAN+rVV10", "program": "dft", "in_general": "The crystal is relaxed with density functional theory in a plane-wave PAW code, using r²SCAN+rVV10, with spin. That is r²SCAN, a meta-GGA functional, with the nonlocal rVV10 term for dispersion forces. DFT starts from a learned potential's guess (PET-MAD or PET-OMat) where that lies near the starting structure, and from the starting structure too where the guess goes far. A few collinear magnetic orders are tried wherever a moment survives, and the relaxation keeps the starting symmetry unless such an order lowers it. All this is at 0 K, for perfectly ordered crystals, without zero-point energy, spin–orbit coupling or a Hubbard U."}, "structure": {"cell": {"a": 4.525, "b": 12.846, "c": 6.68, "beta": 127.92}, "sites": [["As", "4e", 0.1551, 0.1481, 0.1493], ["As", "4e", 0.2852, 0.099, 0.7412], ["O", "4e", -0.0005, 0.5998, 0.6564], ["O", "4e", 0.1408, 0.2177, 0.5678], ["O", "4e", 0.313, 0.6399, 0.4491]], "relaxed_in": "r²SCAN+rVV10", "starting_structure": "a measured one from the Crystallography Open Database", "before_relaxation": {"space_group": "P2_1/c", "cell": {"a": 4.53, "b": 12.99, "c": 6.698, "beta": 128.56}, "sites": [["As", "4e", 0.1459, 0.1496, 0.1416], ["As", "4e", 0.2846, 0.1017, 0.7423], ["O", "4e", 0.01, 0.6025, 0.6613], ["O", "4e", 0.1271, 0.219, 0.5647], ["O", "4e", 0.3156, 0.6381, 0.4608]]}}, "values": {"volume_Å3_per_atom": 15.32, "density_g_per_cm3": 4.29, "formation_energy_eV_per_atom": -1.299, "cohesive_energy_eV_per_atom": 4.23, "band_gap_eV": 4.2, "least_direct_gap_eV": 4.36, "magnetic_order": "none"}, "measured": ["Measured at an unlisted temperature: a = 4.530 Å, b = 12.990 Å, c = 6.698 Å and β = 128.56° (Pertlik, Monatshefte für Chemie - Chemical Monthly, 1978; COD 9009693). The relaxed volume is 0.6% smaller. In the measured cell, the relaxed fractional coordinates put every atom within 0.08 Å of its measured place."], "notes_on_the_results": {"notes": ["Relaxed As₂O₃: space group P2_1/c, 20 atoms in the primitive cell, 15.32 Å³ per atom, 4.29 g/cm³", "Neighbours: As1 has 3 O (1 at 1.79, 1 at 1.80 and 1 at 1.81 Å) [AsO₃ trigonal pyramid]. As2 has 3 O (1 at 1.78, 1 at 1.79 and 1 at 1.80 Å) [AsO₃ trigonal pyramid]. O1 has 2 As at 1.79 and 1.81 Å (124° apart). O2 has 2 As at 1.78 and 1.80 Å (134° apart). O3 has 2 As at 1.79 and 1.80 Å (125° apart).", "The strongest bonds, judged by their lengths, form layers, and the shortest contact between those is As–O at 3.27 Å.", "Formation energy: −1.299 eV per atom, from grey As (space group R-3m) and O₂ molecules.", "Magnetism: no moments survive from a start with parallel spins.", "Band gap (r²SCAN+rVV10): 4.20 eV, indirect, from a point near k = (0.09, 0.06, 0.02) to a point near k = (0.37, 0, −0.62). The least direct gap is 4.36 eV, at a point near k = (0.32, 0, −0.6). Here k is in the reciprocal axes of the conventional cell."]}, "run_times": {"this_calculation": ["r²SCAN+rVV10 single point (20 atoms, 30 k-points, spin-polarised): 33 s on 16 vCPUs (AMD EPYC).", "r²SCAN+rVV10 relaxation, 2 runs (20 atoms): 19 s (120 k-points, 2 steps) and 50 s (30 k-points, 11 steps) on 16 vCPUs (AMD EPYC).", "r²SCAN+rVV10 single point with band energies, 3 runs (20 atoms, 30 k-points): from 14 s (bands at 83 k-points) to 24 s (bands at 45 k-points) on 16 vCPUs, summing to 53 s.", "Together these used 41 vCPU-minutes."]}}